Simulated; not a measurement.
{"property": "XPS core-level shifts at a defect", "host": "zircon, ZrSiO₄", "formula": "ZrSiO4", "space_group": "I4_1/amd", "defect": "N on a site of O next to a vacancy of O", "symbol": "N_O–v_O(-1)", "charge": -1, "series": ["Core-level shifts of N in zircon, ZrSiO₄", "Core-level shifts of the host's atoms around a guest on a site of O next to a vacancy of O in zircon, ZrSiO₄"], "method": "Every value is calculated by DFT, and not measured, in the plane-wave PAW program VASP 6.6.1. The cell has 180 sites, on a lattice from r²SCAN in our DFT code, with one mean-value k-point, a cutoff of 410 eV and the PAW files N, O, Si_GW and Zr_sv. The start is the lowest state of this charge in an earlier search of many sites, shapes and spins, in r²SCAN and HSE06. Its relaxation is in the meta-GGA r²SCAN, as a closed shell. That state's bonds, charges and core levels are used to choose at most three atoms, within 5.5 Å of the defect. On that structure, r²SCAN, the screened hybrid HSE06 and the GGA PBEsol give each one's binding energy as the difference of two total energies (ΔSCF), without and with a whole core hole. Its electron leaves the cell, the valence electrons relax, and the atoms and the other core electrons are held. The hole has no spin, and there is no spin–orbit coupling. Such an energy holds a constant of the PAW file, so only its shift is given, from a reference in the same supercell. Our own code aligns each cell with the perfect one by its far atoms' core levels, and takes out the potential of a charged defect's images, as Kumagai and Oba's point charges (Phys. Rev. B 89, 195205) in the crystal's calculated static permittivity. Bader charges are from critic2, with the smooth valence density summed in the whole density's basins, so they can differ from all-electron ones. The warm-ups start from neutral atoms' density, which in a charged cell draws a harmless warning from VASP's mixer (BRMIX).", "definitions": "A positive shift is to a higher binding energy. It's that between two peaks of one sample, with one Fermi level, in the limit of few defects. A defect that moves the Fermi level also moves all the peaks together, which isn't counted. A charged defect's own potential is counted, with no screening by free carriers or by a nearby defect of the other sign. The initial-state part is from the Kohn–Sham core level in the ground state, and the screening part is the rest, which is negative where the electrons screen the hole better than at the reference. The final state is the one that an SCF with a closed shell reached, and there are no satellites, widths or intensities. Few atoms lie beside a dilute defect, so a shift doesn't show that its peak could be seen. A small v is a vacancy.", "lab_check": "This method missed its lab check, whose mark was a mean miss of 25%. On 36 shifts of a host's atom with one or two known bonds changed, r²SCAN's mean miss was 0.63 eV, or 56% of the measured shifts' mean size (59% in HSE06 and 52% in PBEsol). Of the 34 that were measured at 0.3 eV or more, it gave 33 the right sign and 1 almost no shift, but it gave the smaller shift of Si–H in silicon the wrong sign. All are lines of O, C, Si, Ge or As, so no metal's line was checked, and none was measured at a lone defect in a bulk crystal. They are of the same bond at a surface, at an interface or in a film, where its strain, screening and charge differ. Our shift was too large in 13 of the 14 where our defect was charged (mostly O–H), and too small in 15 of the 22 where it was neutral. On 6 shifts between two forms of a guest, mostly in heavily doped or implanted samples, r²SCAN's mean miss was 2.55 eV (89%), with every sign right. Most of that miss is from two shifts in SiO₂ between forms of opposite charge, which it made about 2.5 times too large.", "known_error": "In our tests in r²SCAN, a cell about twice as large moved 35 shifts at 16 charged defects by a mean 0.02 eV (1.5% of their mean size) and at most 0.08, and 12 shifts at 6 neutral ones by a mean 0.04 eV (6%) and at most 0.15, at a deep defect in silicon. A cutoff of 600 eV with harder PAW files for the light elements moved 20 shifts by a mean 0.01 eV (0.7%). Like atoms' core levels in the perfect cells differ by up to 0.04 eV, and mostly by under 0.01, so a shift of under 0.1 eV means little. Searching 61 defects again, with three times the random moves, found a lower state at 7 of their 183 stable charges (4%).", "lines": [{"line": "N 1s", "atom": "N1", "which": "the defect's own N", "neighbours_in_r²SCAN": "1 Si at 1.67 Å and 2 Zr at 2.04 to 2.12 Å", "Bader_charge_in_r²SCAN_e": -1.89, "against": "the line of N_O(-1) in the same crystal", "shift_eV": {"r²SCAN": 0.22, "HSE06": 0.24, "PBEsol": 0.2}, "agreement_between_methods": "The three methods agree on the sign. They span 0.04 eV, or 18% of their mean size.", "parts_in_r²SCAN_eV": {"initial_state": 0.29, "screening": -0.07}, "alignment_and_images_included_in_r²SCAN_eV": -0.02, "reference_sites_in_r²SCAN": [{"neighbours": "1 Si at 1.65 Å and 2 Zr at 2.03 to 2.15 Å", "Bader_charge_e": -1.87}]}, {"line": "Zr 3d", "atom": "Zr5", "which": "the Zr whose bonds the defect changes most, or one of several such, which is on or near a site of its own, 2.1 Å from the nearest part of the defect", "neighbours_in_r²SCAN": "1 N at 2.12 Å and 6 O at 2.16 to 2.31 Å", "Bader_charge_in_r²SCAN_e": 2.58, "against": "the line of Zr in the perfect crystal", "shift_eV": {"r²SCAN": -1.15, "HSE06": -1.2, "PBEsol": -1.06}, "agreement_between_methods": "The three methods agree on the sign. They span 0.14 eV, or 12% of their mean size.", "parts_in_r²SCAN_eV": {"initial_state": -0.74, "screening": -0.41}, "alignment_and_images_included_in_r²SCAN_eV": -0.27, "reference_sites_in_r²SCAN": [{"neighbours": "8 O at 2.13 to 2.28 Å", "Bader_charge_e": 2.75}]}, {"line": "O 1s", "atom": "O7", "which": "of the O at and around the defect, the one with the largest initial-state shift, which is on or near a site of its own, 2.5 Å from the nearest part of the defect", "neighbours_in_r²SCAN": "1 Si at 1.64 Å and 2 Zr at 2.10 to 2.31 Å", "Bader_charge_in_r²SCAN_e": -1.47, "against": "the line of O in the perfect crystal", "shift_eV": {"r²SCAN": -0.61, "HSE06": -0.63, "PBEsol": -0.58}, "agreement_between_methods": "The three methods agree on the sign. They span 0.05 eV, or 8% of their mean size.", "parts_in_r²SCAN_eV": {"initial_state": -0.47, "screening": -0.14}, "alignment_and_images_included_in_r²SCAN_eV": -0.26, "reference_sites_in_r²SCAN": [{"neighbours": "1 Si at 1.62 Å and 2 Zr at 2.13 to 2.28 Å", "Bader_charge_e": -1.48}]}], "structure_in_r²SCAN": {"shape": "One N lies on a 3-fold site of O, with 1 Si at 1.67 Å and 2 Zr at 2.04 to 2.12 Å. A 3-fold site of O is empty, 2.34 Å from the N.", "largest_force_eV_per_Å": 0.02, "triplet_above_the_closed_shell_at_this_structure_and_k_point_eV": 3.22, "nearest_and_most_shifted_atoms": {"columns": "atom, x, y and z (Å from the defect's middle), Bader charge (e), and initial-state shift (eV; N 1s, O 1s, Si 2p and Zr 3d) from its own site in the perfect crystal, or for one of the defect's own atoms from its reference", "rows": ["N1 -0.001 0.415 1.096 -1.89 +0.29", "Si2 0.004 -1.427 -2.069 +1.90 -0.81", "Si3 -0.003 1.614 2.266 +3.14 -0.72", "Zr4 0.001 -1.608 0.815 +2.59 -1.15", "Zr5 0.000 1.622 -0.645 +2.58 -0.74", "O6 0.002 -2.788 -1.106 -1.50 -0.46", "O7 -0.001 2.915 1.267 -1.47 -0.47", "O8 -1.209 -1.592 -3.226 -1.47 -0.43", "O9 1.215 -1.592 -3.226 -1.47 -0.43", "O10 1.227 1.641 -2.599 -1.50 -0.26", "O11 -1.226 1.642 -2.599 -1.50 -0.26", "O12 -2.126 1.708 -0.282 -1.49 -0.32", "O13 2.126 1.711 -0.281 -1.49 -0.32", "O14 -2.110 -1.649 0.400 -1.50 -0.33", "O15 2.114 -1.646 0.400 -1.50 -0.33", "O16 1.210 1.661 3.384 -1.48 -0.33", "O17 0.003 -3.751 1.251 -1.50 -0.44"]}, "references": {"N_O(-1)": "One N lies on a 3-fold site of O, with 1 Si at 1.65 Å and 2 Zr at 2.03 to 2.15 Å."}, "primitive_cell_Å": ["3.3114 3.3114 2.9940", "-3.3114 -3.3114 2.9940", "3.3114 -3.3114 -2.9940"], "supercell_matrix": [[-3, -2, -2], [2, 0, -1], [0, -1, 2]], "nearest_image_Å": 13.8}, "run_times": ["r²SCAN relaxation in VASP, with core levels and a triplet's single point, 2 runs (179 to 180 atoms): 844 to 1,590 s each on 16 vCPUs (AMD EPYC).", "r²SCAN relaxation of the perfect cell in VASP, with core levels (180 atoms): 726 s on 16 vCPUs (AMD EPYC).", "r²SCAN single point in VASP, and its Bader charges in critic2, 3 runs (179 to 180 atoms): 317 to 892 s each on 16 vCPUs (AMD EPYC, Intel Xeon).", "r²SCAN single points without a core hole and with each, in VASP, from a semilocal warm-up, 4 runs (179 to 180 atoms): 768 to 1,515 s each on 16 vCPUs (AMD EPYC).", "HSE06 single point without a core hole, in VASP, from a semilocal warm-up, 3 runs (179 to 180 atoms): 1,275 to 2,030 s each on 16 vCPUs (AMD EPYC).", "HSE06 single point with a core hole, in VASP, from a semilocal warm-up, 6 runs (179 to 180 atoms): 1,510 to 2,203 s each on 16 vCPUs (AMD EPYC).", "PBEsol single points without a core hole and with each, in VASP, from a semilocal warm-up, 4 runs (179 to 180 atoms): 357 to 605 s each on 16 vCPUs (AMD EPYC, Intel Xeon).", "PBEsol single point without a core hole, in VASP, from a semilocal warm-up (180 atoms): 254 s on 16 vCPUs (AMD EPYC)."]}